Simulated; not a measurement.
{"material": "amorphous Sb₁₇As₁₁Se₆₁S₁₁", "nominal_atomic_percent": {"As": 11.0, "S": 11.0, "Sb": 17.0, "Se": 61.0}, "how_its_cells_were_made": "A learned potential (a NEP) cooled 6 melts of about 100 atoms (starting temperature 1200 K) at 0.7 K/ps, under 0.3 GPa, and another, PET-MAD, annealed them. VASP, in r²SCAN+rVV10 without spin, then relaxed each glass's atoms and volume at 0 K. The melts were cooled under a load, which was chosen to bring six trial glasses near their measured densities. So fast a quench leaves more disorder than a real glass has, and the composition may really crystallise or unmix.", "cell": "Number 1 of 6. One cell's values scatter about the glass's.", "atoms_in_the_cell": {"As": 11, "S": 11, "Sb": 17, "Se": 61}, "structure": {"method": "A learned potential's quench, last relaxed in r²SCAN+rVV10 by our DFT code.", "cubic_cell_side_angstrom": 14.342, "positions_angstrom": {"As": [[11.15, 0.68, 11.6], [12.67, 5.18, 6.76], [13.74, 11.98, 4.18], [9.04, 11.9, 9.88], [5.84, 3.95, 7.79], [10.45, 8.16, 0.91], [14.17, 13.06, 11.03], [4.32, 12.6, 1.6], [4.66, 0.02, 11.86], [4.3, 9.43, 10.28], [3.82, 6.83, 12.26]], "S": [[14.02, 4.49, 13.22], [12.17, 12.08, 10.84], [11.48, 7.01, 13.59], [13.74, 11.94, 14.07], [8.73, 14.13, 9.51], [13.04, 9.02, 1.99], [12.69, 4.51, 9.98], [8.07, 7.65, 9.38], [7.87, 13.17, 13.27], [3.32, 1.36, 13.13], [0.57, 2.74, 7.64]], "Sb": [[9.12, 3.74, 6.19], [11.77, 11.79, 1.18], [12.73, 2.54, 3.98], [1.74, 11.17, 7.93], [9.7, 0.28, 3.14], [0.88, 9.6, 1.18], [8.27, 6.05, 2.37], [6.43, 1.06, 5.08], [1.49, 1.23, 9.33], [12.31, 10.13, 8.04], [12.66, 10.18, 12.41], [2.89, 13.37, 5.09], [5.43, 9.82, 3.68], [13.56, 6.46, 0.49], [3.51, 7.25, 6.03], [7.06, 9.38, 7.9], [2.4, 4.41, 8.06]], "Se": [[0.22, 9.54, 9.25], [6.15, 0.13, 13.78], [5.81, 10.72, 1.26], [8.09, 4.05, 8.55], [3.06, 11.47, 10.28], [3.75, 9.64, 6.94], [3.38, 1.18, 7.46], [9.04, 2.76, 13.58], [9.15, 10.97, 7.62], [11.48, 3.13, 7.15], [10.07, 4.11, 0.9], [7.24, 1.05, 2.58], [5.21, 6.34, 7.92], [4.62, 9.09, 12.67], [7.0, 7.58, 5.85], [1.75, 7.69, 2.93], [5.39, 0.33, 8.41], [8.83, 1.13, 6.15], [0.86, 7.96, 13.48], [4.58, 3.89, 1.81], [12.26, 8.43, 6.0], [10.36, 10.67, 13.58], [11.56, 8.48, 10.06], [3.89, 7.61, 1.93], [13.6, 2.16, 1.53], [3.12, 12.16, 13.88], [10.82, 14.28, 0.8], [4.89, 5.84, 3.08], [5.62, 1.67, 10.35], [8.18, 7.44, 0.23], [0.15, 10.23, 5.55], [9.31, 8.81, 10.76], [5.36, 3.84, 12.57], [8.55, 11.86, 3.19], [6.66, 11.74, 10.28], [10.68, 3.03, 11.91], [5.91, 5.8, 11.46], [1.26, 6.54, 7.14], [13.56, 4.89, 4.41], [6.41, 3.82, 0.34], [10.25, 3.03, 3.09], [0.38, 14.02, 5.14], [10.8, 0.48, 9.19], [6.95, 11.28, 12.61], [1.84, 14.1, 13.8], [10.76, 6.61, 6.64], [2.83, 11.48, 3.21], [11.62, 12.5, 5.32], [14.26, 13.58, 8.63], [10.76, 6.53, 2.83], [3.6, 0.98, 3.44], [7.83, 8.52, 3.75], [10.31, 10.74, 4.41], [13.52, 0.99, 11.75], [2.09, 2.78, 3.9], [5.98, 3.68, 5.37], [1.29, 3.34, 1.77], [2.08, 4.28, 10.66], [14.16, 5.39, 11.16], [6.78, 11.94, 4.76], [2.71, 7.6, 10.28]]}}, "density": {"method": "The volume that VASP's r²SCAN+rVV10 gave after the learned potential's quench.", "known_error": "It was about 4% under the measured density in 32 chalcogenide glasses and films.", "g_per_cm3": 4.54}, "thermal_conductivity": {"method": "Calculated by the harmonic theory of Allen and Feldman, in r²SCAN+rVV10 without spin, by our plane-wave PAW DFT code. That relaxed the cell's atoms again at its volume, to 0.003 eV/Å, and found its force constants by perturbation theory, at 300 eV and Γ. They were interpolated to 4×4×4 wavevectors, with the long-ranged forces of the Born charges. A mode's diffusivity sums its couplings to the others by the heat flux, and we gave that sum's delta function a Gaussian's standard deviation of 0.36 meV, which is four spacings of the lower half of the modes. The modes have Bose–Einstein statistics, and the structure is frozen at every temperature. Anharmonicity, the long free paths of sound waves, any electrons' heat and a film's interfaces are left out.", "known_error": "It usually reads low, and it failed its check on changes. For about 35 chalcogenide glasses and films at room temperature, it gave a median of about 0.75 of the measured value, and 0.6 to 1.15 for eight in ten. Most bulk selenides read about 0.7, as did Ge₂Sb₂Te₅, the best-measured film, while one laboratory's films and two Te-rich glasses mostly read high. It followed the changes among bulk Ge–Ga–Se glasses, but among like tellurides it did worse than assuming none. Other temperatures are unchecked, and many such glasses soften or crystallise below 600 K.", "at_300_k_w_per_m_k": 0.161, "along_x_y_and_z_at_300_k_w_per_m_k": [0.174, 0.168, 0.142], "by_temperature_w_per_m_k": {"100 K": 0.147, "150 K": 0.155, "200 K": 0.159, "250 K": 0.16, "300 K": 0.161, "400 K": 0.162, "500 K": 0.163, "600 K": 0.163}}, "run_times": ["r²SCAN+rVV10 relaxation, perturbation theory with a field and Allen–Feldman sums in our DFT code (100 atoms): 935 s on 16 vCPUs (AMD EPYC)."]}